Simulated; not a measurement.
{"what": "The least recoil energy that knocks SiH off a surface, as in sputtering and in the ion step of plasma atomic layer etching", "surface": "Si(100)-(2×1), with one H on each dimer atom", "kick": "It's given to the group SiH, led by its Si, 25° from the outward normal, towards one azimuth that was drawn at random from those with no atom straight ahead.", "series": "Other records change the material, its ending, the modifier, its coverage, the kicked atoms or the angle.", "method": "Born–Oppenheimer molecular dynamics in plane-wave PAW DFT, with r²SCAN in VASP, a cutoff of 400 eV and no dipole correction. It has a shifted 2×2 mesh, Gaussian smearing of 0.08 eV, whose free energy it follows, and the PAW files H and Si.", "search": "The kicked atoms are given one common velocity, and the rest start still, at 0 K. Velocity Verlet moves them on VASP's forces, with no thermostat and a time step that keeps each move under about 0.1 Å. As bonds stretch, the electrons are solved again from spin-polarised starts, and a lower state is taken. A trial near the threshold then goes back to about where that state became the lower. The energy that it still gains is added to the outward motion of the kicked atoms and their ligands. A trial ends once the leading atom has turned back, or has come clear, with whatever it carries, by 2.5 Å more than the covalent radii's sum and at least 4 Å, or by 0.8 Å less once it's over the whole slab and pulled by under 0.2 eV/Å. One that does neither in 1.6 ps or 700 steps, or that nears the slab's next image, counts as not leaving. One that is clear counts as leaving if it has energy to spare. That is its kinetic energy along the normal, less the binding that remains and the numerical drift of the total energy, of which a hot molecule, or one with atoms that weren't kicked, is charged only its rise's share. The binding comes from the slab and the fragment calculated apart, each neutral and as it stands. Kicks are tried until one that takes it off and one that doesn't lie within 6%. That assumes that a stronger kick never does less, which can fail where the atom runs into others or can take them with it. Where that seemed likely, a weaker kick was tried too.", "limits": "This is one site and one direction, and counts only the first flight. What leaves is taken to be neutral, and the electrons stay in their lowest state that was found. Their total spin is free to change, which a real flight may be too quick for, and would then cost more. There are no vibrations, which would spread the threshold, and no spin–orbit coupling, which would lower it for a heavy open-shell atom. It isn't the ion energy at which sputtering begins, since an ion passes on only part of its energy, and that has to be turned outwards.", "check_against_measurements": "Three thresholds in r²SCAN were checked against electron-beam damage. A threshold's largest part is the energy to free an atom, which was checked by 24 elements' cohesive energies, without zero-point or spin–orbit terms. In r²SCAN those are a mean of 0.36 eV (6%) off, and the differences between elements 0.51 eV (25%), of which 94% have the right sign. The three thresholds meet the marks that were set beforehand, but those differences miss theirs, of 20%, so a comparison between elemental solids is rough. Si's own cohesive energy is 4.67 eV, 0.2% over its sublimation enthalpy at 298 K (CODATA, 1989). Its bonds to other elements weren't checked.", "slab": "H₂₄Si₅₆, over 118 Å². The slab was cut from the bulk crystal, with 7 atomic layers and an H-capped back. The lowest 2 layers and their H are held. This is the flat monohydride, whereas a wafer that was last cleaned in HF is rougher and richer in H. Its lattice is r²SCAN+rVV10's, from our DFT code. Its free atoms were relaxed in r²SCAN in VASP, to a largest force of 0.03 eV/Å.", "threshold_in_r²SCAN": {"eV": 9.19, "between_eV": [8.948, 9.44], "found": "as the middle of those two kicks, to within 2.7%", "the_Si_leaves_just_above_it_as": "SiH", "ratio_to_the_frozen_removal_energy": 1.3, "note": "After a kick of 8.948 eV, SiH turns back, with any bonds to the slab stretched far or broken. It then still has 0.5 eV of sideways motion, and wasn't followed further, so it might bounce off, and a kick under this threshold remove it in the end."}, "the_kicked_atoms": {"about": "In r²SCAN, before the kick. Bonds are judged by distance, up to 1.25 times the covalent radii's sum, but none is counted between a compound's cations, and only one for an H on a non-metal. Bader's charges scatter by about 0.1 e between like atoms, and divide a bond between the host's own atoms unreliably.", "kicked_mass_Da": 29.1, "depth_of_the_Si_under_the_highest_atom_Å": 1.39, "bonds_to_the_rest_Å": {"Si–Si": [2.36, 2.36, 2.41]}, "bonds_within_the_group_Å": {"Si–H": [1.49]}, "Bader_charges_e": {"the_kicked_Si": 0.6, "the_whole_group": -0.01, "mean_of_the_atoms_that_hold_it": {"Si": 0.22}}, "the_slab's_gap_on_these_k_points_eV": 1.72}, "frozen_removal_energy": {"about": "The energy to take the kicked atoms far away with every atom frozen, theirs and the slab's, as single points on the r²SCAN structure. The slab and the free atoms are each neutral, and each the lowest that a few starting spins led to. The other methods start from r²SCAN's electronic states, and only rVV10 has long-range dispersion. Nothing relaxes, so it's more than a desorption energy.", "eV": {"r²SCAN": 7.1, "r²SCAN+rVV10": 7.25, "PBEsol": 7.16, "RPBE": 6.42, "HSE06": 7.18}, "the_methods": "agree that it costs energy", "spread_eV": 0.83, "spread_%_of_r²SCAN's": 11.7, "moments_in_r²SCAN_μB": {"free SiH": 1, "the slab that is left": 1.0}}, "trials_in_r²SCAN": [{"kick_eV": 8.948, "outcome": "the Si turned back, while still moving fast sideways", "after_fs": 152, "steps_calculated": 126, "highest_rise_of_the_group's_centre_Å": 2.81, "gained_by_changes_of_spin_state_eV": 0.05, "drift_of_the_total_energy_%_of_the_kick": -0.5}, {"kick_eV": 9.44, "outcome": "SiH leaves", "after_fs": 276, "steps_calculated": 209, "highest_rise_of_the_group's_centre_Å": 4.98, "kinetic_energy_along_the_normal_eV": 0.18, "binding_that_remains_eV": 0.02, "spare_eV": 0.17, "gained_by_changes_of_spin_state_eV": 0.06, "drift_of_the_total_energy_%_of_the_kick": -0.1}, {"kick_eV": 9.959, "outcome": "SiH leaves", "after_fs": 140, "steps_calculated": 144, "highest_rise_of_the_group's_centre_Å": 4.38, "kinetic_energy_along_the_normal_eV": 0.6, "binding_that_remains_eV": 0.03, "spare_eV": 0.57, "gained_by_changes_of_spin_state_eV": 0.07, "drift_of_the_total_energy_%_of_the_kick": -0.1}, {"kick_eV": 11.3, "outcome": "SiH leaves", "after_fs": 98, "steps_calculated": 98, "highest_rise_of_the_group's_centre_Å": 4.39, "kinetic_energy_along_the_normal_eV": 1.85, "binding_that_remains_eV": 0.08, "spare_eV": 1.77, "gained_by_changes_of_spin_state_eV": 0.31, "drift_of_the_total_energy_%_of_the_kick": -0.1}], "the_slowest_flight_that_left": {"about": "In r²SCAN, after the kick of 9.44 eV. The rise, the kinetic energy and the pull are along the normal, for the centre of mass of the kicked atoms with any ligands that hung on them, less any that have broken away. Their moment is that within the PAW spheres, which hold only part of it.", "columns": ["fs", "rise_Å", "kinetic_energy_eV", "the_cell's_potential_energy_eV", "pull_back_eV_per_Å", "moment_μB"], "rows": [[8.13, 0.57, 6.62, 1.33, 3.56, 0.0], [15.65, 1.03, 4.7, 3.35, 4.52, 0.0], [26.82, 1.56, 2.49, 5.48, 3.21, 0.0], [39.85, 2.02, 1.37, 6.11, 2.05, 0.0], [60.15, 2.51, 0.59, 7.02, 0.88, 0.14], [88.4, 3.0, 0.38, 7.93, 0.15, 0.22], [124.85, 3.51, 0.19, 7.4, 0.37, 0.24], [175.49, 4.0, 0.12, 7.47, 0.2, 0.28], [232.69, 4.51, 0.17, 7.68, -0.14, 0.28]], "hardest_pull_eV_per_Å": 4.52, "at_a_rise_of_Å": 1.1, "as_SiH_comes_clear": {"angle_from_the_normal_deg": 59, "kinetic_energy_of_its_sideways_motion_eV": 0.52, "kinetic_energy_of_its_rotation_and_vibration_eV": 0.05, "kinetic_energy_of_the_slab_eV": 0.82, "largest_move_of_an_atom_of_the_slab_Å": 1.86}}, "tests_of_the_method": {"The frozen removal energy in r²SCAN on a Γ-centred 3×3 mesh": {"eV": 7.09, "difference_eV": 0.0, "difference_%": 0.0}}, "structure": {"about": "In Å, with atoms counted from 0.", "cell": [[10.872, 0.0, 0.0], [0.0, 10.872, 0.0], [0.0, 0.0, 24.3]], "symbols": ["Si", "Si", "Si", "Si", "Si", "Si", "Si", "Si", "Si", "Si", "Si", "Si", "Si", "Si", "Si", "Si", "Si", "Si", "Si", "Si", "Si", "Si", "Si", "Si", "Si", "Si", "Si", "Si", "Si", "Si", "Si", "Si", "Si", "Si", "Si", "Si", "Si", "Si", "Si", "Si", "Si", "Si", "Si", "Si", "Si", "Si", "Si", "Si", "Si", "Si", "Si", "Si", "Si", "Si", "Si", "Si", "H", "H", "H", "H", "H", "H", "H", "H", "H", "H", "H", "H", "H", "H", "H", "H", "H", "H", "H", "H", "H", "H", "H", "H"], "positions": [[5.436, 5.436, 2.928], [8.154, 8.154, 2.928], [5.436, 0.0, 2.928], [8.154, 2.718, 2.928], [0.0, 5.436, 2.928], [2.718, 8.154, 2.928], [0.0, 0.0, 2.928], [2.718, 2.718, 2.928], [9.513, 6.795, 4.287], [1.359, 9.513, 4.287], [9.513, 1.359, 4.287], [1.359, 4.077, 4.287], [4.077, 6.795, 4.287], [6.795, 9.513, 4.287], [4.077, 1.359, 4.287], [6.795, 4.077, 4.287], [8.177, 5.412, 5.644], [0.023, 8.13, 5.644], [8.13, 0.023, 5.644], [10.848, 2.741, 5.644], [2.695, 5.459, 5.644], [5.412, 8.177, 5.644], [2.741, 10.848, 5.644], [5.459, 2.695, 5.644], [1.359, 6.795, 7.085], [4.077, 9.512, 7.085], [1.359, 1.359, 6.918], [4.077, 4.077, 6.918], [6.794, 6.795, 6.917], [9.513, 9.513, 6.917], [6.795, 1.359, 7.085], [9.512, 4.077, 7.085], [0.0, 5.436, 8.486], [2.718, 8.153, 8.486], [0.0, 0.0, 8.233], [2.718, 2.718, 8.233], [5.436, 5.436, 8.233], [8.154, 8.153, 8.233], [5.436, 0.0, 8.486], [8.154, 2.718, 8.487], [4.154, 6.718, 9.726], [6.872, 9.435, 9.726], [4.0, 1.436, 9.726], [6.717, 4.154, 9.726], [9.436, 6.872, 9.726], [1.282, 9.59, 9.727], [9.59, 1.281, 9.726], [1.436, 4.0, 9.726], [3.226, 4.928, 10.945], [5.944, 7.646, 10.946], [2.21, 0.508, 10.945], [4.928, 3.225, 10.945], [7.647, 5.943, 10.945], [10.364, 8.661, 10.945], [8.661, 10.364, 10.945], [0.507, 2.21, 10.945], [4.63, 4.63, 2.006], [6.242, 6.242, 2.006], [7.348, 7.348, 2.006], [8.959, 8.959, 2.006], [4.632, 10.068, 2.0], [6.239, 0.804, 2.0], [7.35, 1.914, 2.0], [8.957, 3.522, 2.0], [0.804, 6.239, 2.0], [10.068, 4.632, 2.0], [3.522, 8.957, 2.0], [1.914, 7.35, 2.0], [0.806, 0.806, 2.006], [10.066, 10.066, 2.006], [1.912, 1.912, 2.006], [3.524, 3.524, 2.006], [2.847, 5.306, 12.339], [5.566, 8.025, 12.34], [2.589, 0.13, 12.339], [5.306, 2.847, 12.339], [8.025, 5.564, 12.339], [10.742, 8.283, 12.339], [8.282, 10.743, 12.339], [0.129, 2.588, 12.339]], "held_atoms": [0, 1, 2, 3, 4, 5, 6, 7, 8, 9, 10, 11, 12, 13, 14, 15, 56, 57, 58, 59, 60, 61, 62, 63, 64, 65, 66, 67, 68, 69, 70, 71], "kicked_atoms": [48, 72], "direction_of_the_kick": [-0.366, -0.211, 0.906], "moves_of_over_0.2_Å_by_the_end_of_the_trial_at_9.44_eV": {"Si 27": [-0.05, 0.01, -0.27], "Si 35": [-0.03, 0.17, -0.14], "Si 36": [-0.18, -0.01, -0.2], "Si 38": [0.04, -0.07, -0.19], "Si 39": [0.01, 0.02, -0.2], "Si 40": [-0.38, -0.37, -0.06], "Si 42": [0.0, 0.01, -0.43], "Si 43": [-0.04, 0.04, -0.36], "Si 47": [0.27, 0.36, -0.01], "Si 48": [-2.01, -5.07, 5.05], "Si 49": [-0.27, -0.27, -0.12], "Si 50": [0.11, 0.1, -0.2], "Si 51": [0.55, -0.59, -0.36], "Si 55": [0.19, 0.09, -0.14], "H 72": [-0.4, -4.88, 2.99], "H 73": [-0.2, -0.24, -0.11], "H 74": [0.33, 0.16, -0.26], "H 75": [1.1, -1.1, -1.0], "H 76": [-0.2, -0.24, -0.18], "H 77": [-0.16, 0.11, 0.07], "H 79": [-0.17, -0.16, -0.22]}}, "run_times": ["r²SCAN relaxation in VASP (80 atoms): 131 s on 32 vCPUs (Intel Xeon).", "single point in VASP (r²SCAN), 7 runs (78 to 80 atoms): 100 to 573 s each on 32 vCPUs (AMD EPYC, Intel Xeon).", "single points of a free atom or molecule in VASP, in several spin states (r²SCAN), 4 runs (2 atoms): 30 to 36 s each on 16 vCPUs (AMD EPYC, Intel Xeon).", "a leg of a r²SCAN trajectory in VASP, 9 runs (80 atoms): 1,079 to 4,661 s each on 32 vCPUs (AMD EPYC, Intel Xeon).", "single points in VASP (r²SCAN, r²SCAN+rVV10, PBEsol, RPBE), 2 runs (78 to 80 atoms): 152 to 412 s each on 32 vCPUs (AMD EPYC).", "single points of a free atom or molecule in VASP, in several spin states (r²SCAN, r²SCAN+rVV10, PBEsol, RPBE) (2 atoms): 69 s on 16 vCPUs (AMD EPYC).", "r²SCAN single point in VASP, with Bader's charges by critic2 (80 atoms): 73 s on 32 vCPUs (AMD EPYC).", "single points in VASP (r²SCAN, HSE06), 2 runs (78 to 80 atoms): 573 to 1,438 s each on 32 vCPUs (AMD EPYC).", "single points of a free atom or molecule in VASP, in several spin states (r²SCAN, HSE06) (2 atoms): 54 s on 16 vCPUs (AMD EPYC)."]}